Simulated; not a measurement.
{"material": "amorphous SiO₂/largely crystalline HfO₂ with an oxide layer of 75% Zr and 25% Ta", "family": "dipole layers between amorphous silica and largely crystalline hafnia", "design": {"dopant": "Zr", "codopant": "Ta", "share": 25}, "added_cations_1e14_per_cm2": {"Ta": 1.81, "Zr": 5.44}, "method": "Learned potentials made this structure. NEP89 quenched the two films, and PET-MAD relaxed them, and then, with every mass set to 25 u, melted the middle of the stack at 5000 K, held it at 3200 K for 4.5 ps, cooled it to 1400 K in 9 ps and then to 100 K, and relaxed it. r²SCAN at 500 eV (PAW, Γ point, dipole correction) then relaxed it for up to 12 steps, towards 0.12 eV/Å. Atoms tagged 0 stayed where the potentials put them, and those tagged 2 moved as one body. The undoped stacks' and crystalline oxides' values were calculated beforehand in the DFT code, with the same PAW files. A threshold shift is the vacuum step of a blank, which is the same stack with a layer of HfO₂, less this stack's.", "check_against_measurements": "This method missed its check: for six elements, differences between mean shifts were 0.32 V off, where 0.25 was allowed and predicting no change gives 0.44. That supports a large change's direction, and not its size. The other quantities are unchecked. No measured shift was compared for Zr.", "limits": "There is no silicon channel, gate metal or fixed charge, and the layer was put at the interface by hand. The potentials have no explicit long-range electrostatics. PET-MAD's energies favour large dipoles more than r²SCAN's do, so it probably exaggerates differences between layers. The slab's free faces can set its gap. The melt's height is fixed by an assumed volume for each oxide, which the added thickness mostly repeats.", "note": "This is one small glass. Its step scatters from glass to glass by 0.6 to 1.2 V, depending on the layer, so only the mean of many is a prediction. A state's shares are as the DFT code divides it among the atoms, and another division would give other shares.", "zero_of_the_shifts": "The blank only adds HfO₂ to HfO₂, which should shift nothing, yet its vacuum step lies 0.26 ± 0.05 V from that of the stack with no layer, for an unknown cause. So the zero of these shifts is unsure by about that much, and those from the blank were mostly more negative than the measured ones. This layer's mean shift is negative from the blank and positive from the stack with no layer, so the calculation doesn't show which way it moves a threshold.", "threshold_shift_of_all_cells_V": {"mean": -0.126, "standard_error": 0.059, "cells": 127, "mean_from_the_stack_with_no_layer": 0.139}, "r2SCAN": {"vacuum_step_hafnia_less_silica_eV": -0.917, "slab_gap_eV": 3.985, "highest_filled_state_shares": {"O": 0.95, "Si": 0.01, "Hf": 0.01, "Zr": 0.02, "Ta": 0.0}, "lowest_empty_state_shares": {"O": 0.56, "Si": 0.41, "Hf": 0.0, "Zr": 0.0, "Ta": 0.03}, "threshold_shift_V": -0.089, "largest_force_left_eV_per_angstrom": 0.745, "dopants": {"Ta": {"effective_coordination_number": 5.04, "oxygen_bond_angstrom": 1.946, "share_of_its_oxygens_on_Si": 0.55, "share_of_its_oxygens_on_Hf": 0.36}, "Zr": {"effective_coordination_number": 5.13, "oxygen_bond_angstrom": 2.067, "share_of_its_oxygens_on_Si": 0.33, "share_of_its_oxygens_on_Hf": 0.56}}, "Si_O_Si_bridges": 41, "oxygens_on_one_Si": 13, "O_O_bonds": 0}, "structure_from_the_learned_potentials": {"cell_angstrom": [10.5, 10.5, 29.0], "elements": "O Si O Si O O O O O O Si O Si O O O O Si O Si O O O Si O O Si O O O O Si Si Si O O Si O Si O O O O O O O Si Si Si O Si O Si Si O Si O O O O Si O Si Si O O O O O O Si O O Hf O O Hf Hf Hf Hf O Hf O O Hf O Hf Hf Hf Hf O Hf O O O Hf O O Hf Hf O O O O O O O O O O O Hf Hf O O O O O Hf O Hf Hf O Hf Hf O O O Hf O O O O O O O Hf O O O O O O O O O Zr O Zr Zr O O Zr O O O O O Ta Zr O Ta Zr O O O O O O", "tags": "0111001110100100101001000110011000001110001100011101000001111011111110112112122221121222211112211221122221221212112122212112111222211211111212111111111111111111111111111", "positions_angstrom": [[3.092, 1.121, 7.476], [0.609, 7.711, 11.041], [4.982, 5.865, 10.006], [5.818, 9.38, 10.661], [2.183, 6.984, 5.685], [3.866, 6.94, 7.725], [1.719, 2.494, 9.208], [10.099, 8.283, 9.82], [2.808, 9.787, 11.98], [9.058, 6.115, 8.394], [2.914, 9.263, 10.485], [5.565, 9.463, 7.318], [1.804, 0.98, 8.441], [0.272, 6.143, 10.536], [3.583, 2.873, 5.662], [0.832, 9.074, 6.323], [9.224, 3.868, 10.824], [8.568, 6.41, 6.884], [2.112, 10.333, 9.502], [7.041, 9.083, 7.879], [3.903, 4.361, 7.959], [0.469, 8.433, 12.446], [1.005, 6.893, 7.996], [4.42, 4.039, 6.445], [9.868, 6.897, 5.994], [6.152, 8.878, 12.153], [6.174, 1.839, 11.222], [9.535, 0.22, 5.315], [8.294, 2.97, 7.944], [5.641, 0.116, 14.726], [4.401, 8.863, 10.039], [8.001, 0.454, 5.848], [0.483, 0.132, 6.05], [3.167, 1.306, 5.871], [6.786, 10.088, 5.11], [8.024, 4.979, 6.261], [1.37, 2.745, 12.986], [7.034, 4.569, 9.808], [9.244, 4.205, 12.491], [7.524, 7.674, 7.125], [7.779, 2.079, 5.669], [0.487, 0.898, 7.497], [6.93, 8.995, 9.495], [9.834, 5.658, 13.002], [7.997, 10.326, 7.377], [5.934, 3.531, 6.651], [3.774, 6.914, 6.081], [8.115, 3.371, 9.648], [2.12, 3.719, 10.121], [2.11, 7.869, 10.448], [7.532, 3.424, 6.593], [5.8, 5.179, 12.348], [3.947, 5.738, 8.832], [5.308, 9.598, 5.72], [4.627, 8.132, 5.369], [0.841, 7.464, 6.472], [4.285, 0.281, 5.303], [7.52, 2.024, 10.315], [5.52, 0.489, 10.685], [1.216, 1.176, 12.694], [6.275, 1.558, 14.41], [4.343, 5.45, 5.617], [10.308, 6.814, 9.109], [5.771, 4.697, 10.846], [7.925, 3.993, 13.39], [9.974, 4.529, 15.422], [10.34, 3.168, 13.088], [2.581, 5.158, 9.701], [6.513, 1.711, 12.797], [1.712, 0.873, 5.238], [10.399, 5.891, 14.539], [5.186, 3.134, 10.884], [3.807, 3.165, 21.883], [6.318, 8.369, 17.665], [10.339, 1.134, 19.466], [9.007, 8.411, 23.838], [1.337, 8.279, 18.579], [10.304, 3.16, 23.466], [2.393, 8.412, 22.365], [5.056, 3.16, 23.468], [6.528, 10.16, 22.076], [3.366, 9.991, 16.463], [5.308, 2.78, 14.915], [9.056, 6.66, 21.88], [9.105, 9.989, 19.648], [9.007, 1.413, 23.838], [10.304, 6.66, 23.466], [10.305, 10.159, 23.467], [7.641, 1.41, 22.362], [1.716, 5.024, 18.396], [2.816, 6.76, 18.357], [4.163, 3.235, 19.804], [10.092, 9.286, 17.787], [9.056, 10.159, 21.881], [3.758, 8.413, 23.841], [6.742, 4.967, 18.256], [4.756, 8.437, 16.308], [3.758, 4.917, 23.842], [2.392, 4.914, 22.366], [4.251, 6.713, 19.749], [4.908, 0.1, 17.883], [0.948, 4.911, 23.888], [3.758, 1.414, 23.84], [9.008, 4.912, 23.839], [1.279, 6.662, 22.077], [8.162, 2.855, 18.046], [9.058, 3.161, 21.88], [6.201, 8.41, 23.886], [7.521, 10.08, 18.323], [6.529, 3.16, 22.077], [7.747, 1.83, 15.238], [5.055, 10.16, 23.467], [1.425, 1.731, 18.198], [5.351, 4.945, 19.994], [6.2, 1.41, 23.889], [5.556, 3.176, 18.179], [1.279, 3.161, 22.079], [1.279, 10.162, 22.078], [7.642, 4.91, 22.362], [0.229, 6.414, 18.582], [2.391, 1.412, 22.366], [9.085, 6.84, 19.744], [7.883, 8.392, 20.304], [7.641, 8.411, 22.363], [3.867, 10.239, 19.757], [2.746, 4.912, 20.211], [5.138, 8.546, 19.486], [3.807, 10.162, 21.882], [5.055, 6.66, 23.466], [6.528, 6.66, 22.076], [3.808, 6.663, 21.882], [8.208, 4.854, 19.958], [2.743, 10.015, 14.582], [0.95, 8.411, 23.89], [10.414, 8.454, 20.091], [2.63, 1.511, 20.146], [9.252, 2.904, 19.776], [5.192, 1.394, 20.094], [0.443, 3.56, 19.006], [0.95, 1.41, 23.89], [2.219, 4.907, 16.484], [6.2, 4.909, 23.888], [5.417, 6.44, 17.978], [2.671, 8.47, 20.238], [2.691, 1.463, 16.505], [4.027, 7.579, 13.989], [9.37, 8.909, 15.926], [7.835, 6.865, 18.161], [3.092, 6.75, 15.506], [6.304, 4.972, 14.305], [10.411, 9.944, 14.594], [2.285, 10.207, 18.341], [3.427, 3.352, 15.819], [10.358, 2.169, 16.78], [2.9, 3.243, 18.19], [2.018, 3.49, 11.657], [6.728, 6.827, 14.439], [7.375, 4.494, 16.316], [8.87, 3.128, 16.106], [6.474, 1.344, 18.556], [1.466, 6.279, 14.433], [1.398, 9.944, 13.352], [5.747, 8.533, 14.157], [4.47, 5.147, 15.356], [9.695, 7.105, 15.34], [7.385, 8.878, 15.946], [2.052, 8.378, 16.567], [7.867, 1.38, 20.215], [2.332, 3.108, 14.201]]}, "structure_after_r2SCAN": {"cell_angstrom": [10.5, 10.5, 29.0], "elements": "O Si O Si O O O O O O Si O Si O O O O Si O Si O O O Si O O Si O O O O Si Si Si O O Si O Si O O O O O O O Si Si Si O Si O Si Si O Si O O O O Si O Si Si O O O O O O Si O O Hf O O Hf Hf Hf Hf O Hf O O Hf O Hf Hf Hf Hf O Hf O O O Hf O O Hf Hf O O O O O O O O O O O Hf Hf O O O O O Hf O Hf Hf O Hf Hf O O O Hf O O O O O O O Hf O O O O O O O O O Zr O Zr Zr O O Zr O O O O O Ta Zr O Ta Zr O O O O O O", "tags": "0111001110100100101001000110011000001110001100011101000001111011111110112112122221121222211112211221122221221212112122212112111222211211111212111111111111111111111111111", "positions_angstrom": [[3.092, 1.121, 7.476], [0.565, 7.752, 11.009], [4.915, 5.844, 10.075], [5.765, 9.453, 10.55], [2.183, 6.984, 5.685], [3.866, 6.94, 7.725], [1.704, 2.52, 9.152], [10.104, 8.312, 9.744], [2.706, 9.941, 11.889], [9.058, 6.115, 8.394], [2.875, 9.271, 10.465], [5.565, 9.463, 7.318], [1.804, 0.98, 8.441], [0.224, 6.176, 10.542], [3.583, 2.873, 5.662], [0.832, 9.074, 6.323], [9.026, 3.904, 10.851], [8.568, 6.41, 6.884], [2.075, 10.282, 9.428], [7.041, 9.083, 7.879], [3.903, 4.361, 7.959], [0.319, 8.552, 12.347], [1.005, 6.893, 7.996], [4.42, 4.039, 6.445], [9.868, 6.897, 5.994], [6.186, 9.019, 12.017], [6.111, 1.833, 11.173], [9.535, 0.22, 5.315], [8.294, 2.97, 7.944], [5.135, 0.29, 14.568], [4.357, 8.857, 10.002], [8.001, 0.454, 5.848], [0.483, 0.132, 6.05], [3.167, 1.306, 5.871], [6.786, 10.088, 5.11], [8.024, 4.979, 6.261], [1.346, 2.846, 12.724], [6.926, 4.501, 9.482], [9.135, 4.258, 12.488], [7.524, 7.674, 7.125], [7.779, 2.079, 5.669], [0.487, 0.898, 7.497], [6.924, 9.013, 9.474], [9.389, 5.82, 12.904], [7.997, 10.326, 7.377], [5.934, 3.531, 6.651], [3.774, 6.914, 6.081], [8.051, 3.344, 9.586], [2.081, 3.814, 9.964], [2.095, 7.865, 10.494], [7.532, 3.424, 6.593], [6.47, 5.099, 12.104], [3.947, 5.738, 8.832], [5.308, 9.598, 5.72], [4.627, 8.132, 5.369], [0.841, 7.464, 6.472], [4.285, 0.281, 5.303], [7.465, 2.011, 10.279], [5.411, 0.55, 10.527], [0.959, 1.394, 12.143], [6.063, 1.612, 14.324], [4.343, 5.45, 5.617], [10.3, 6.824, 9.094], [5.861, 4.67, 10.704], [8.081, 3.691, 13.666], [9.855, 4.93, 15.333], [10.43, 3.471, 13.071], [2.49, 5.266, 9.54], [6.464, 1.613, 12.732], [1.712, 0.873, 5.238], [10.185, 6.215, 14.319], [5.168, 3.169, 10.884], [3.935, 3.364, 21.333], [6.309, 8.559, 17.233], [10.462, 1.338, 18.995], [9.135, 8.61, 23.287], [1.434, 8.484, 18.035], [10.432, 3.359, 22.915], [2.521, 8.611, 21.814], [5.184, 3.359, 22.917], [6.656, 10.359, 21.525], [3.47, 10.198, 15.897], [5.226, 2.987, 14.572], [9.184, 6.858, 21.33], [9.232, 10.195, 19.107], [9.135, 1.612, 23.287], [10.432, 6.858, 22.915], [10.433, 10.358, 22.916], [7.769, 1.609, 21.812], [1.744, 5.226, 17.897], [2.897, 6.927, 17.73], [4.307, 3.395, 19.259], [10.256, 9.598, 17.293], [9.184, 10.358, 21.33], [3.886, 8.612, 23.291], [6.826, 5.171, 17.859], [4.703, 8.495, 15.958], [3.886, 5.116, 23.291], [2.52, 5.112, 21.816], [4.277, 6.871, 19.215], [5.12, 0.15, 17.363], [1.076, 5.11, 23.338], [3.886, 1.612, 23.29], [9.135, 5.111, 23.288], [1.407, 6.861, 21.526], [8.258, 3.149, 17.556], [9.186, 3.36, 21.329], [6.329, 8.608, 23.335], [7.746, 10.26, 17.675], [6.657, 3.359, 21.526], [7.332, 1.762, 15.407], [5.183, 10.358, 22.916], [1.573, 1.901, 17.798], [5.442, 5.113, 19.518], [6.328, 1.609, 23.338], [5.652, 3.372, 17.659], [1.406, 3.36, 21.528], [1.407, 10.361, 21.527], [7.77, 5.109, 21.812], [0.302, 6.623, 18.072], [2.519, 1.611, 21.816], [9.176, 7.056, 19.21], [7.985, 8.626, 19.754], [7.769, 8.61, 21.812], [4.052, 10.395, 19.208], [2.834, 5.153, 19.681], [5.251, 8.704, 19.065], [3.935, 10.361, 21.332], [5.183, 6.859, 22.916], [6.656, 6.859, 21.525], [3.935, 6.862, 21.331], [8.315, 5.069, 19.479], [2.283, 10.507, 14.336], [1.077, 8.61, 23.339], [10.518, 8.655, 19.556], [2.743, 1.726, 19.586], [9.348, 3.092, 19.249], [5.315, 1.563, 19.455], [0.55, 3.706, 18.482], [1.077, 1.609, 23.339], [2.101, 5.056, 15.97], [6.328, 5.108, 23.337], [5.494, 6.62, 17.538], [2.785, 8.595, 19.692], [2.865, 1.651, 16.207], [3.851, 7.847, 13.621], [9.173, 9.36, 15.574], [7.904, 7.086, 17.659], [2.915, 6.934, 15.087], [6.251, 5.041, 14.172], [10.023, 10.383, 14.139], [2.463, 10.348, 17.855], [3.406, 3.541, 15.474], [10.312, 2.338, 16.162], [3.005, 3.515, 17.69], [1.98, 3.724, 11.5], [6.592, 6.92, 14.22], [7.281, 4.691, 15.921], [8.847, 3.32, 15.577], [6.645, 1.537, 17.856], [1.25, 6.467, 14.019], [1.106, 10.229, 13.025], [5.668, 8.609, 13.92], [4.369, 5.343, 14.902], [9.598, 7.555, 15.004], [7.191, 9.143, 15.43], [2.052, 8.584, 16.025], [7.966, 1.563, 19.623], [2.4, 2.982, 13.881]]}, "run_times": ["melt and quench of 2 cells with the learned potential PET-MAD, 64 runs (169 atoms): 3,575 to 5,745 s each on 4 vCPUs (AMD EPYC).", "r²SCAN relaxation, 128 runs (169 atoms): 101 to 1,097 s each on 16 vCPUs (AMD EPYC, Intel Xeon).", "HSE06 single point, 4 runs (169 atoms): 649 to 826 s each on 16 vCPUs (AMD EPYC, Intel Xeon)."]}